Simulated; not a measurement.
{"material": "amorphous SiO₂/largely crystalline HfO₂ with an oxide layer of 75% Nb and 25% Sr", "family": "dipole layers between amorphous silica and largely crystalline hafnia", "design": {"dopant": "Sr", "codopant": "Nb", "share": 75}, "added_cations_1e14_per_cm2": {"Nb": 5.44, "Sr": 1.81}, "method": "Learned potentials made this structure. NEP89 quenched the two films, and PET-MAD relaxed them, and then, with every mass set to 25 u, melted the middle of the stack at 5000 K, held it at 3200 K for 4.5 ps, cooled it to 1400 K in 9 ps and then to 100 K, and relaxed it. r²SCAN at 500 eV (PAW, Γ point, dipole correction) then relaxed it for up to 12 steps, towards 0.12 eV/Å. Atoms tagged 0 stayed where the potentials put them, and those tagged 2 moved as one body. The undoped stacks' and crystalline oxides' values were calculated beforehand in the DFT code, with the same PAW files. A threshold shift is the vacuum step of a blank, which is the same stack with a layer of HfO₂, less this stack's.", "check_against_measurements": "This method missed its check: for six elements, differences between mean shifts were 0.32 V off, where 0.25 was allowed and predicting no change gives 0.44. That supports a large change's direction, and not its size. The other quantities are unchecked. No measured shift was compared for Nb. Measured with Sr alone, in other stacks: the most negative of five caps of unknown dose (Kirsch et al., Applied Physics Letters, 2008), whose shifts were 0.25 to 0.6 V in size (Sivasubramani et al., VLSI Symposium 2007).", "limits": "There is no silicon channel, gate metal or fixed charge, and the layer was put at the interface by hand. The potentials have no explicit long-range electrostatics. PET-MAD's energies favour large dipoles more than r²SCAN's do, so it probably exaggerates differences between layers. The slab's free faces can set its gap. The melt's height is fixed by an assumed volume for each oxide, which the added thickness mostly repeats.", "note": "This is one small glass. Its step scatters from glass to glass by 0.6 to 1.2 V, depending on the layer, so only the mean of many is a prediction. A state's shares are as the DFT code divides it among the atoms, and another division would give other shares.", "zero_of_the_shifts": "The blank only adds HfO₂ to HfO₂, which should shift nothing, yet its vacuum step lies 0.26 ± 0.05 V from that of the stack with no layer, for an unknown cause. So the zero of these shifts is unsure by about that much, and those from the blank were mostly more negative than the measured ones.", "threshold_shift_of_all_cells_V": {"mean": -0.516, "standard_error": 0.071, "cells": 128, "mean_from_the_stack_with_no_layer": -0.252}, "r2SCAN": {"vacuum_step_hafnia_less_silica_eV": -0.983, "slab_gap_eV": 2.939, "highest_filled_state_shares": {"O": 0.94, "Si": 0.0, "Hf": 0.05, "Nb": 0.0, "Sr": 0.0}, "lowest_empty_state_shares": {"O": 0.3, "Si": 0.01, "Hf": 0.02, "Nb": 0.67, "Sr": 0.0}, "threshold_shift_V": -0.64, "largest_force_left_eV_per_angstrom": 0.085, "dopants": {"Nb": {"effective_coordination_number": 4.05, "oxygen_bond_angstrom": 1.883, "share_of_its_oxygens_on_Si": 0.24, "share_of_its_oxygens_on_Hf": 0.48}, "Sr": {"effective_coordination_number": 4.8, "oxygen_bond_angstrom": 2.502, "share_of_its_oxygens_on_Si": 0.25, "share_of_its_oxygens_on_Hf": 0.12}}, "Si_O_Si_bridges": 44, "oxygens_on_one_Si": 8, "O_O_bonds": 0}, "structure_from_the_learned_potentials": {"cell_angstrom": [10.5, 10.5, 29.0], "elements": "O Si O Si O O O Si Si Si Si O O O O O O O Si O O O O O O O O Si Si O O O Si Si Si Si O O O O O Si O Si Si O O Si O O O Si Si Si O O Si O O O O O O O O O O Si Si O O Si O O O O Hf O Hf O Hf O O O O O O O Hf O O O O Hf O Hf Hf Hf Hf Hf O O O O O O O O Hf Hf O O O O O O O O Hf Hf O O Hf O Hf O O Hf O Hf O Hf O O Hf O Hf O Hf Hf O Hf O O O O O O O Nb O Nb O O O Nb O Nb O O Sr O Nb O O Sr O Nb O", "tags": "1110001101110111100011001101110100101100111100011110000000010000010000011221121111111212211212212211222212111121112221121222222221121121221211221111111111111111111111111", "positions_angstrom": [[10.329, 6.893, 12.079], [2.948, 2.449, 11.837], [6.58, 2.368, 9.833], [8.991, 2.382, 6.105], [5.299, 9.043, 7.004], [9.316, 6.219, 5.019], [10.293, 0.534, 18.149], [10.302, 0.486, 13.242], [4.609, 7.704, 7.587], [3.315, 5.149, 11.264], [0.054, 3.315, 12.861], [3.153, 1.896, 10.345], [9.418, 9.768, 7.366], [8.734, 1.232, 9.844], [6.932, 5.687, 9.462], [4.721, 6.016, 11.192], [4.573, 5.049, 8.906], [3.86, 3.095, 7.892], [1.38, 1.75, 6.464], [6.755, 5.609, 5.011], [2.995, 2.213, 15.597], [4.903, 7.608, 9.179], [10.026, 8.776, 5.018], [5.055, 3.831, 5.752], [9.713, 4.367, 12.023], [9.362, 10.248, 14.311], [8.08, 2.36, 7.459], [5.414, 6.131, 9.696], [1.372, 7.211, 12.436], [1.824, 8.314, 11.345], [10.437, 7.407, 7.216], [9.624, 1.914, 12.751], [5.292, 5.45, 5.685], [2.692, 6.386, 6.036], [2.664, 0.909, 9.158], [8.342, 5.941, 8.644], [7.871, 6.353, 12.032], [9.439, 5.632, 9.805], [0.071, 2.704, 6.377], [8.96, 0.892, 5.4], [2.413, 4.712, 9.905], [2.69, 1.079, 14.416], [3.672, 7.477, 15.639], [0.789, 9.367, 10.685], [9.948, 10.167, 5.868], [8.339, 5.241, 7.204], [8.464, 3.611, 5.186], [7.549, 1.543, 8.772], [10.452, 10.033, 11.94], [1.679, 10.405, 9.912], [3.395, 1.421, 13.001], [4.161, 2.634, 6.37], [5.199, 0.071, 7.519], [8.218, 5.172, 5.585], [0.951, 0.298, 5.866], [2.693, 2.35, 5.698], [10.4, 7.28, 5.586], [2.547, 5.174, 7.129], [3.906, 0.121, 8.497], [10.258, 8.67, 9.662], [8.208, 7.57, 8.485], [5.4, 6.366, 7.052], [3.919, 6.022, 5.002], [6.625, 0.3, 8.226], [1.715, 1.569, 8.027], [2.304, 5.908, 12.271], [4.995, 1.237, 6.393], [9.597, 8.398, 8.216], [3.162, 4.442, 8.457], [3.12, 7.67, 6.93], [1.366, 6.71, 5.184], [9.249, 5.816, 11.451], [0.326, 3.779, 14.398], [1.752, 9.631, 23.994], [1.753, 6.133, 23.998], [2.526, 4.632, 17.595], [3.763, 4.343, 19.913], [1.751, 2.63, 23.995], [6.597, 9.652, 18.695], [0.095, 5.947, 20.226], [3.654, 0.916, 19.947], [5.266, 6.128, 20.308], [5.147, 0.818, 18.626], [5.118, 7.83, 18.28], [7.62, 0.99, 18.388], [4.157, 4.383, 21.985], [4.995, 4.405, 18.266], [9.407, 4.389, 21.984], [2.903, 7.882, 23.57], [5.333, 9.471, 20.332], [3.305, 10.27, 15.125], [9.411, 7.881, 21.985], [5.639, 9.701, 16.63], [2.9, 0.881, 23.567], [6.678, 0.884, 22.181], [1.168, 6.142, 18.438], [0.317, 9.631, 22.465], [5.568, 6.133, 22.469], [3.9, 7.861, 19.835], [9.059, 7.864, 19.916], [9.404, 0.888, 21.982], [1.432, 4.383, 22.18], [9.444, 9.635, 23.933], [9.442, 2.635, 23.935], [8.381, 4.738, 15.417], [9.445, 6.133, 23.94], [8.262, 9.657, 16.685], [2.703, 0.476, 17.999], [1.215, 9.57, 18.634], [9.185, 4.3, 19.83], [6.682, 4.384, 22.179], [2.752, 2.662, 19.838], [10.429, 2.641, 20.311], [6.308, 6.307, 16.571], [4.154, 0.882, 21.985], [7.004, 6.132, 23.998], [4.194, 9.634, 23.942], [0.929, 6.441, 16.254], [6.482, 2.64, 18.717], [8.149, 0.883, 23.566], [10.458, 7.864, 18.499], [4.194, 6.13, 23.938], [8.153, 7.882, 23.569], [1.437, 7.882, 22.179], [2.9, 4.38, 23.569], [7.001, 2.635, 23.996], [6.684, 7.881, 22.181], [5.564, 2.634, 22.468], [7.003, 9.631, 23.995], [9.17, 0.993, 19.886], [5.29, 2.435, 16.734], [5.565, 9.632, 22.47], [7.941, 2.662, 20.189], [0.083, 9.716, 20.347], [0.314, 2.633, 22.466], [9.331, 2.123, 16.145], [8.152, 4.383, 23.568], [1.428, 0.882, 22.178], [4.235, 0.675, 16.744], [0.316, 6.134, 22.469], [5.261, 2.736, 20.342], [6.545, 6.096, 18.657], [4.159, 7.888, 21.988], [4.191, 2.632, 23.937], [2.714, 6.118, 19.828], [7.074, 3.21, 12.561], [8.073, 9.685, 20.114], [4.337, 4.818, 15.163], [1.451, 7.848, 13.925], [9.782, 3.946, 16.053], [1.408, 2.881, 12.106], [1.84, 7.922, 15.804], [0.758, 9.458, 16.369], [3.827, 3.794, 11.987], [7.591, 7.852, 18.478], [3.892, 3.86, 16.544], [7.598, 4.308, 18.328], [5.489, 7.84, 15.987], [1.108, 0.897, 14.106], [2.372, 7.925, 17.938], [6.436, 5.208, 13.704], [10.236, 4.602, 17.882], [9.618, 0.15, 16.328], [8.052, 6.055, 20.111], [2.715, 9.55, 20.08], [7.893, 8.691, 12.815], [7.044, 0.322, 12.13], [7.567, 1.891, 11.452], [6.223, 7.834, 14.327]]}, "structure_after_r2SCAN": {"cell_angstrom": [10.5, 10.5, 29.0], "elements": "O Si O Si O O O Si Si Si Si O O O O O O O Si O O O O O O O O Si Si O O O Si Si Si Si O O O O O Si O Si Si O O Si O O O Si Si Si O O Si O O O O O O O O O O Si Si O O Si O O O O Hf O Hf O Hf O O O O O O O Hf O O O O Hf O Hf Hf Hf Hf Hf O O O O O O O O Hf Hf O O O O O O O O Hf Hf O O Hf O Hf O O Hf O Hf O Hf O O Hf O Hf O Hf Hf O Hf O O O O O O O Nb O Nb O O O Nb O Nb O O Sr O Nb O O Sr O Nb O", "tags": "1110001101110111100011001101110100101100111100011110000000010000010000011221121111111212211212212211222212111121112221121222222221121121221211221111111111111111111111111", "positions_angstrom": [[10.344, 6.571, 11.915], [2.97, 2.325, 11.805], [6.669, 2.273, 9.895], [8.991, 2.382, 6.105], [5.299, 9.043, 7.004], [9.316, 6.219, 5.019], [10.097, -0.184, 18.016], [10.246, 0.118, 13.132], [4.609, 7.704, 7.587], [3.346, 5.038, 11.268], [0.013, 2.983, 12.759], [3.171, 1.85, 10.295], [9.418, 9.768, 7.366], [8.787, 1.072, 9.772], [6.92, 5.725, 9.46], [4.722, 5.937, 11.185], [4.575, 5.051, 8.876], [3.86, 3.095, 7.892], [1.38, 1.75, 6.464], [6.755, 5.609, 5.011], [2.778, 1.603, 15.532], [4.874, 7.6, 9.185], [10.026, 8.776, 5.018], [5.055, 3.831, 5.752], [9.659, 4.019, 11.905], [9.302, 9.868, 14.181], [8.08, 2.36, 7.459], [5.398, 6.123, 9.692], [1.322, 6.974, 12.372], [1.846, 8.127, 11.358], [10.437, 7.407, 7.216], [9.624, 1.564, 12.628], [5.292, 5.45, 5.685], [2.692, 6.386, 6.036], [2.642, 0.857, 9.149], [8.342, 5.941, 8.644], [7.864, 5.992, 12.088], [9.396, 5.457, 9.76], [0.071, 2.704, 6.377], [8.96, 0.892, 5.4], [2.428, 4.65, 9.912], [2.691, 0.623, 14.198], [3.366, 6.851, 15.47], [0.856, 9.191, 10.645], [9.948, 10.167, 5.868], [8.339, 5.241, 7.204], [8.464, 3.611, 5.186], [7.592, 1.503, 8.766], [10.361, 9.718, 11.815], [1.726, 10.304, 9.94], [3.438, 1.245, 12.906], [4.161, 2.634, 6.37], [5.199, 0.071, 7.519], [8.218, 5.172, 5.585], [0.951, 0.298, 5.866], [2.693, 2.35, 5.698], [10.4, 7.28, 5.586], [2.547, 5.174, 7.129], [3.906, 0.121, 8.497], [10.387, 8.502, 9.583], [8.208, 7.57, 8.485], [5.4, 6.366, 7.052], [3.919, 6.022, 5.002], [6.625, 0.3, 8.226], [1.715, 1.569, 8.027], [2.343, 5.738, 12.309], [4.995, 1.237, 6.393], [9.597, 8.398, 8.216], [3.162, 4.442, 8.457], [3.12, 7.67, 6.93], [1.366, 6.71, 5.184], [9.217, 5.511, 11.411], [0.235, 3.327, 14.318], [1.447, 8.827, 23.8], [1.448, 5.329, 23.804], [2.343, 3.91, 17.511], [3.499, 3.558, 19.711], [1.445, 1.827, 23.8], [6.334, 8.871, 18.534], [-0.197, 5.193, 20.07], [3.43, 0.137, 19.744], [4.994, 5.348, 20.106], [4.968, 0.064, 18.46], [4.856, 7.052, 18.085], [7.446, 0.193, 18.102], [3.852, 3.579, 21.791], [4.802, 3.641, 18.109], [9.102, 3.585, 21.789], [2.598, 7.078, 23.376], [5.045, 8.679, 20.134], [3.4, 9.797, 14.741], [9.105, 7.077, 21.791], [5.434, 8.959, 16.492], [2.594, 0.078, 23.373], [6.373, 0.08, 21.987], [0.913, 5.367, 18.32], [0.012, 8.827, 22.271], [5.263, 5.329, 22.275], [3.623, 7.078, 19.656], [8.795, 7.087, 19.719], [9.098, 0.084, 21.788], [1.127, 3.579, 21.986], [9.138, 8.831, 23.739], [9.136, 1.832, 23.74], [8.24, 4.166, 15.314], [9.14, 5.329, 23.746], [8.095, 8.863, 16.308], [2.541, -0.36, 17.791], [0.97, 8.814, 18.476], [8.909, 3.514, 19.652], [6.377, 3.58, 21.985], [2.503, 1.862, 19.597], [10.149, 1.854, 20.125], [6.043, 5.559, 16.371], [3.848, 0.079, 21.79], [6.699, 5.329, 23.803], [3.889, 8.83, 23.748], [0.628, 5.644, 16.094], [6.253, 1.855, 18.513], [7.844, 0.08, 23.372], [10.217, 7.096, 18.319], [3.889, 5.326, 23.744], [7.848, 7.078, 23.374], [1.132, 7.078, 21.984], [2.594, 3.577, 23.374], [6.696, 1.831, 23.801], [6.379, 7.078, 21.986], [5.259, 1.83, 22.274], [6.698, 8.828, 23.801], [8.911, 0.206, 19.7], [5.11, 1.711, 16.563], [5.26, 8.828, 22.275], [7.662, 1.85, 19.989], [-0.211, 8.916, 20.154], [0.009, 1.829, 22.271], [9.186, 1.522, 15.988], [7.846, 3.58, 23.374], [1.123, 0.078, 21.984], [4.063, -0.036, 16.552], [0.011, 5.33, 22.275], [4.988, 1.949, 20.139], [6.296, 5.317, 18.46], [3.854, 7.084, 21.793], [3.886, 1.828, 23.743], [2.438, 5.347, 19.71], [7.075, 2.716, 12.684], [7.788, 8.911, 19.936], [4.128, 4.144, 15.025], [1.191, 7.486, 13.896], [9.629, 3.341, 15.927], [1.415, 2.688, 12.043], [1.524, 7.175, 15.746], [0.529, 8.785, 16.246], [3.856, 3.668, 11.971], [7.348, 7.094, 18.259], [3.707, 3.174, 16.402], [7.377, 3.528, 18.132], [5.195, 7.117, 15.863], [1.135, 0.431, 13.854], [2.124, 7.146, 17.793], [6.34, 4.701, 13.684], [10.025, 3.858, 17.802], [9.373, -0.489, 16.216], [7.773, 5.284, 19.909], [2.443, 8.779, 19.918], [7.68, 8.301, 12.927], [7.105, -0.082, 11.979], [7.626, 1.546, 11.457], [5.969, 7.22, 14.23]]}, "run_times": ["melt and quench of 2 cells with the learned potential PET-MAD, 64 runs (169 atoms): 2,205 to 4,944 s each on 4 vCPUs (AMD EPYC, Intel Xeon).", "r²SCAN relaxation, 128 runs (169 atoms): 111 to 1,099 s each on 16 vCPUs (AMD EPYC, Intel Xeon).", "HSE06 single point, 4 runs (169 atoms): 455 to 618 s each on 16 vCPUs (AMD EPYC)."]}